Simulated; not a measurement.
{"material": "Pm-3m TbMg(110) on Pnma Ni₃B(011)", "family": "joints between two conductors", "design": {"substrate": "Ni3B", "film": "TbMg", "fit": 1}, "method": "One abrupt interface between two stoichiometric slabs in vacuum, at 0 K, with the film strained to the substrate. Indices are on the axes of each space group's standard setting. Each crystal was relaxed beforehand in r²SCAN+rVV10 in VASP. The learned potential PET-MAD ranked its faces and endings, and with D3 chose the arrangement, and but for magnetic metals and some other magnets set the film's thinning and inner displacements and each slab's far face, which DFT holds as they are. r²SCAN+rVV10 in our DFT code (PAW, 480 eV, dipole correction) relaxed up to 6 Å on each side of the interface, and the same atoms of each slab alone, for up to three pairs of endings. The values are those of the pair with the highest work of separation less the cost of its two cuts, which is the potential's less what the bare slabs gain in DFT.", "check_against_measurements": {"summary": "The works were compared with published values for 30 pairs. The 6 pairs of solid elements, whose values rest on estimated surface energies, were 0.27 J/m² off (root mean square), but the 24 of a metal on a carbide, nitride or boride, mostly measured as liquid drops and then raised by 28% (the median by which the solid metals' calculated surface energies exceed their liquids' measured surface tensions), were 1.3 J/m² too high on average, and their differences hardly beat predicting none (1.15 against 1.26 J/m²). The work functions of 41 faces, nearly all of elements, were 0.31 eV off, and 0.11 eV too low on average. Works between other compounds, and the distance, are unchecked. About a fifth of the library was added after this comparison: most of its magnets, ordered alloys and semimetals, every crystal of over 24 atoms, and those with Pr, Nd or a noble gas.", "properties": {"work of separation": {"bar": "missed, with an error in a change of 1.18 J/m², against a bar of 0.45 and 1.44 for predicting no change", "least_change_taken_as_resolved": "1.45 J/m²"}, "contact potential": {"bar": "missed, with an error in a change of 0.41 eV, against a bar of 0.30 and 0.82 for predicting no change", "least_change_taken_as_resolved": "0.45 eV"}}}, "known_limit": "Where our DFT code holds a lanthanide's 4f shell in the core, it uses pslibrary's PAW files with an added f projector. That projector was set by agreement with VASP, so a repeat in VASP isn't wholly independent.", "warnings": ["The 4f electrons of Tb are held in the core, as for a trivalent atom, by pslibrary's PAW files with an added f projector that was set by agreement with VASP.", "Nothing tests how far the two crystals would react in time, or whether this interface could be grown. Other faces, endings or oxygen contents can give very different values."], "substrate": {"formula": "Ni3B", "space_group": "Pnma", "lattice_lengths_A": [5.139, 6.54, 4.328], "face": "(011)", "cells_in_the_ending": 1, "outer_planes_before_relaxing": "Ni₂, Ni₂ at 0.3 Å, B₂ at 0.7 Å, Ni₂ at 1.0 Å", "on_the_relaxed_bare_face": "each element's outermost atom lies at a depth of 0.0 Å for Ni and 0.5 Å for B", "bare_work_function_eV": 4.89}, "film": {"formula": "TbMg", "space_group": "Pm-3m", "lattice_lengths_A": [3.788, 3.788, 3.788], "face": "(110)", "cells_in_the_ending": 1, "outer_planes_before_relaxing": "TbMg, TbMg at 2.7 Å", "on_the_relaxed_bare_face": "each element's outermost atom lies at a depth of 0.0 Å for Mg and 0.2 Å for Tb", "note": "The lattice lengths are the unstrained crystal's, and the bare levels the strained film's.", "bare_work_function_eV": 3.75}, "fit": "2 cells of TbMg(110) on 1 of Ni₃B(011), with [1-10] along [100], in 40.3 Å² and 84 atoms; the film is strained by +3.5% and −4.1% in the plane and −0.6% along its normal", "values": {"work_of_separation_J_per_m2": 4.08, "shortest_distance_across_A": 2.45, "contact_potential_eV": -1.14}, "standard_errors": {}, "definitions": {"work_of_separation_J_per_m2": "The energy to part the interface into two relaxed slabs, with the film still strained.", "shortest_distance_across_A": "The shortest distance between an atom of the substrate and one of the film.", "contact_potential_eV": "The film's work function less the substrate's, on the bare faces that join."}, "search": ["the learned potential PET-MAD, with D3's dispersion, relaxed 30 placings of 3 pairs of endings, and has a work of separation of 4.13 J/m² for this one", "Ni₃B ends, before relaxing and in one cell of its face, in Ni₂, Ni₂ at 0.3 Å, B₂ at 0.7 Å, Ni₂ at 1.0 Å", "TbMg ends, before relaxing and in one cell of its face, in TbMg, TbMg at 2.7 Å", "the potential has no spin, and was given Y in place of Tb"], "other_endings": ["in the same DFT with Ni₃B ending in Ni, Ni at 0.9 Å, Ni₂ at 1.2 Å, B₂ at 1.6 Å (the cut goes through a plane of Ni₂, and leaves it partly filled, with Ni), which ranks 0.51 J/m² behind: contact potential −0.84 eV and work of separation 3.84 J/m², with a bare work function of 4.59 eV for Ni₃B and Mg–Ni nearest across (its joined cell's furthest atom, of Mg, moved 1.39 Å; less sure, for a rearranged joined cell)", "in the same DFT with Ni₃B ending in Ni₂, B₂ at 0.3 Å, Ni₂ at 0.7 Å, Ni₂ at 1.4 Å, which ranks 0.54 J/m² behind: contact potential −0.82 eV and work of separation 3.80 J/m², with a bare work function of 4.57 eV for Ni₃B and Mg–Ni nearest across (its joined cell's furthest atom, of Tb, moved 0.76 Å)"], "bonding": "shortest distance across 2.45 Å (Mg–Ni, the film's atom first); contacts within 1.17 times their covalent radii and 0.7 Å of both atoms' shortest: Mg–Ni 14.9 per nm² at 2.45–2.98 Å, Tb–Ni 19.9 per nm² at 2.61–2.91 Å, Tb–B 9.9 per nm² at 2.78–3.24 Å", "structure": {"cell_A": [[5.139, 0.0, 0.0], [0.0, 7.842, 0.0], [0.0, 0.0, 40.32]], "symbols": "Ni Ni Ni Ni B B Ni Ni Ni Ni B B Ni Ni Ni Ni Ni Ni Ni Ni B B Ni Ni Ni Ni B B Ni Ni Ni Ni Ni Ni Ni Ni B B Ni Ni Ni Ni B B Ni Ni Ni Ni Ni Ni Ni Ni B B Ni Ni Ni Ni B B Ni Ni Ni Ni Tb Mg Tb Mg Tb Mg Tb Mg Tb Mg Tb Mg Tb Mg Tb Mg Tb Mg Tb Mg", "substrate_atoms": 64, "positions_from_the_learned_potential_A": [[0.06, 1.82, 7.38], [2.51, 5.74, 7.38], [4.34, 7.35, 7.53], [3.36, 3.43, 7.53], [1.93, 2.11, 7.83], [0.63, 6.03, 7.83], [1.58, 0.01, 8.07], [0.99, 3.94, 8.07], [3.42, 1.35, 8.86], [4.29, 5.27, 8.86], [3.16, 7.02, 9.1], [4.55, 3.1, 9.1], [0.94, 1.86, 9.58], [1.63, 5.78, 9.58], [4.98, 7.48, 9.9], [2.73, 3.56, 9.9], [0.15, 4.09, 10.74], [2.42, 0.17, 10.74], [4.19, 1.9, 11.09], [3.52, 5.82, 11.09], [1.97, 4.58, 11.43], [0.6, 0.66, 11.43], [1.65, 2.36, 11.79], [0.92, 6.28, 11.79], [3.5, 3.77, 12.45], [4.21, 7.69, 12.45], [3.17, 1.56, 12.79], [4.53, 5.48, 12.79], [0.93, 4.23, 13.13], [1.64, 0.31, 13.13], [5.0, 2.01, 13.48], [2.71, 5.93, 13.48], [0.14, 6.51, 14.35], [2.43, 2.58, 14.35], [4.21, 4.29, 14.7], [3.5, 0.37, 14.7], [1.96, 6.96, 15.04], [0.6, 3.04, 15.04], [1.64, 4.75, 15.38], [0.93, 0.83, 15.38], [3.49, 6.16, 16.04], [4.22, 2.24, 16.04], [3.18, 3.95, 16.4], [4.53, 0.03, 16.41], [0.94, 6.63, 16.75], [1.63, 2.71, 16.75], [5.0, 4.43, 17.09], [2.71, 0.51, 17.09], [0.19, 1.05, 17.95], [2.38, 4.96, 17.95], [4.16, 6.68, 18.24], [3.55, 2.76, 18.25], [1.98, 1.54, 18.68], [0.59, 5.47, 18.69], [1.68, 7.16, 19.01], [0.9, 3.24, 19.02], [3.56, 0.72, 19.63], [4.15, 4.65, 19.62], [3.13, 6.45, 20.08], [4.59, 2.52, 20.08], [0.91, 1.18, 20.45], [1.67, 5.1, 20.46], [4.99, 6.79, 20.48], [2.73, 2.87, 20.48], [3.86, 0.97, 32.91], [1.29, 2.93, 32.94], [1.29, 0.97, 30.35], [3.86, 2.93, 30.33], [3.86, 0.96, 27.69], [1.29, 2.92, 27.69], [1.28, 0.97, 25.1], [3.87, 2.92, 24.98], [3.83, 0.94, 22.21], [1.24, 2.94, 22.44], [3.86, 4.89, 32.91], [1.29, 6.85, 32.94], [1.29, 4.89, 30.35], [3.86, 6.85, 30.33], [3.86, 4.89, 27.69], [1.29, 6.85, 27.69], [1.29, 4.89, 25.1], [3.85, 6.84, 24.98], [3.9, 4.86, 22.21], [1.34, 6.86, 22.44]], "relaxed_positions_A": [[0.06, 1.82, 7.38], [2.51, 5.74, 7.38], [4.34, 7.35, 7.53], [3.36, 3.43, 7.53], [1.93, 2.11, 7.83], [0.63, 6.03, 7.83], [1.58, 0.01, 8.07], [0.99, 3.94, 8.07], [3.42, 1.35, 8.86], [4.29, 5.27, 8.86], [3.16, 7.02, 9.1], [4.55, 3.1, 9.1], [0.94, 1.86, 9.58], [1.63, 5.78, 9.58], [4.98, 7.48, 9.9], [2.73, 3.56, 9.9], [0.15, 4.09, 10.74], [2.42, 0.17, 10.74], [4.19, 1.9, 11.09], [3.52, 5.82, 11.09], [1.97, 4.58, 11.43], [0.6, 0.66, 11.43], [1.65, 2.36, 11.79], [0.92, 6.28, 11.79], [3.5, 3.77, 12.45], [4.21, 7.69, 12.45], [3.17, 1.56, 12.79], [4.53, 5.48, 12.79], [0.93, 4.23, 13.13], [1.64, 0.31, 13.13], [5.0, 2.01, 13.48], [2.71, 5.93, 13.48], [0.14, 6.51, 14.35], [2.43, 2.58, 14.35], [4.21, 4.29, 14.7], [3.5, 0.37, 14.7], [1.96, 6.96, 15.04], [0.6, 3.04, 15.04], [1.64, 4.75, 15.38], [0.93, 0.83, 15.38], [3.48, 6.16, 16.04], [4.23, 2.24, 16.04], [3.18, 3.95, 16.4], [4.53, 0.03, 16.4], [0.93, 6.62, 16.75], [1.64, 2.7, 16.75], [5.0, 4.43, 17.09], [2.71, 0.5, 17.09], [0.18, 1.05, 17.96], [2.39, 4.97, 17.96], [4.18, 6.67, 18.25], [3.53, 2.75, 18.25], [1.98, 1.52, 18.7], [0.59, 5.44, 18.7], [1.69, 7.16, 19.0], [0.88, 3.24, 19.0], [3.57, 0.71, 19.65], [4.14, 4.63, 19.65], [3.13, 6.44, 20.09], [4.58, 2.52, 20.09], [0.88, 1.17, 20.45], [1.69, 5.09, 20.45], [5.0, 6.76, 20.49], [2.71, 2.84, 20.49], [3.85, 0.98, 32.98], [1.28, 2.94, 33.01], [1.29, 0.98, 30.42], [3.86, 2.94, 30.4], [3.86, 0.98, 27.76], [1.29, 2.94, 27.76], [1.28, 0.98, 25.12], [3.87, 2.93, 25.02], [3.83, 0.93, 22.24], [1.24, 2.93, 22.45], [3.85, 4.9, 32.98], [1.28, 6.86, 33.01], [1.29, 4.9, 30.42], [3.86, 6.86, 30.4], [3.86, 4.9, 27.76], [1.29, 6.86, 27.76], [1.3, 4.9, 25.12], [3.84, 6.85, 25.02], [3.88, 4.85, 22.24], [1.33, 6.85, 22.45]], "largest_force_eV_per_A": 0.017}, "run_times": ["structure search with the learned potential PET-MAD and D3 (84 atoms): 236 s on 16 vCPUs (AMD EPYC).", "r²SCAN+rVV10 relaxation of a slab in our DFT code, 7 runs (20 to 84 atoms): 32 to 234 s each on 16 vCPUs (AMD EPYC, Intel Xeon).", "r²SCAN+rVV10 single point of a slab in our DFT code, 7 runs (20 to 84 atoms): 15 to 331 s each on 16 vCPUs (AMD EPYC)."]}